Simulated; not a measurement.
{"title": "On bare β-Ga₂O₃(010), one Ga atom takes 3 Cl and then 1 en", "sort": "ligand addition", "process": "A model of a step in thermal atomic layer etching. Materials and reagents are varied systematically, so this pair needn't be a known or workable etch.", "surface": "bare β-Ga₂O₃(010). The reacting atom is one of the top Ga atoms, chosen for its low coordination. It starts with 3 O as neighbours.", "notation": "Each energy is that of its equation's right side less the left, so it's negative where energy is released. What isn't in square brackets is a gas. en is ethylenediamine.", "series": [{"series": "On oxides, a metal atom takes 3 Cl and then 1 en", "what_changes": "the surface", "here": "bare β-Ga₂O₃(010)"}, {"series": "On bare β-Ga₂O₃(010), one Ga atom takes 3 Cl and then 1 of a neutral base", "what_changes": "the ligand", "here": "en"}], "method": {"slab": "The slab was cut from the bulk crystal, with 6 planes, of which the lowest 2 are held. Its back is bare and relaxed. For this record DFT relaxed all but the 40 held atoms of the slab's 120 (Ga₄₈O₇₂), in a periodic cell of 11.59 by 12.21 Å at 104° (1.37 nm²) that is 27.5 Å high.", "dft": "Plane-wave PAW DFT in our DFT code, with a cutoff of 570 eV (around which the plane waves fade out), the Γ point alone, Gaussian smearing of 0.02 eV and a dipole correction. Each gas is one molecule in a box, at the same cutoff. Structures were converged on r²SCAN+rVV10's own forces, to 0.03 eV/Å unless a doubt says otherwise, by our optimiser, in which a learned potential only chooses the next point. Each energy is then a single point with a search for lower electronic states, magnetic ones included. The values in HSE06-D3(BJ), rev-vdW-DF2, RPBE and ωB97M-V are such single points on r²SCAN+rVV10's structures, and not those methods' own minima or saddles. RPBE has no dispersion term, so can put a state that dispersion binds, as it does a large adsorbed molecule, far too high.", "search": "Each changed surface was searched with the potential PET-MAD-S 1.6, learned from r²SCAN without spin, with D3(BJ) added, in 576 to 720 relaxations from random starts, short hot dynamics, ligands placed anew, hops of anions and hops of protons. Only forms in which every ligand is whole and bonded to the reacting atom, and no other metal atom has moved by over 1.6 Å, were counted. Those counts include a deeper search, from new starts and with more moves of anions, for the surface with 3 Cl on its Ga atom and 3 H on its O atoms, the surface with 3 Cl and 1 en on its Ga atom and 3 H on its O atoms and the surface without its Ga atom and with 3 H in its place. Some of its starts had the Cl and OH where other ligands' searches had put them. The vacancy was also searched without the limit on moves, which gained 0.1 eV at most. Molecules' shapes and spins were searched with the learned potential OrbMol-v2. DFT relaxed the lowest one or few of each, and its own lowest is given. A lower form may exist.", "crystal": "The bulk crystal is Ga₂O₃ in the space group C2/m, relaxed in r²SCAN+rVV10, with a 7×7×4 mesh of k-points."}, "known_errors": ["This sort of step hasn't been checked against measurements on surfaces.", "A search with twice the effort and another seed led DFT to a form of one of the changed surfaces over 0.1 eV lower in 11 of 46 repeated cases (by up to 1.33 eV). Those repeats were made without any deeper search. On halides, slabs with 1.5 to 2.1 times the atoms changed 12 cases' energies by 0.076 eV on average (2.1% of their mean size), and by at most 0.22. VASP, on the same structures and where it found the same total moments, changed 26 cases' energies by 0.035 eV on average (1.3% of their mean size), and by at most 0.18. A finer k-mesh changed 24 cases' energies by 0.007 eV on average (0.2% of their mean size), and by at most 0.08.", "With two or more ligands on the atom, one search alone can miss a far lower form. ", "Molecules and crystals passed our check of the changes between like cases, against measured or tabulated enthalpies, which include the vibrations that these energies lack. r²SCAN+rVV10's mean errors, with their shares of the enthalpies' mean size, were 0.17 eV (5%) for 19 sublimations of halides, 0.10 eV (9%) for 13 gaseous dimers and adducts, 0.31 eV (33%) for 9 gas reactions that each exchange two to four F for Cl (half of it from InF₃ alone) and 0.33 eV (35%) for 4 reactions that form gaseous acetylacetonates. In the first two groups its values mostly lie above the enthalpies. On r²SCAN+rVV10's structures the four shares were 4, 8, 50 and 52% in HSE06-D3(BJ); 11, 10, 39 and 46% in rev-vdW-DF2; 43, 42, 41 and 53% in RPBE; 4, 5, 35 and 24% in ωB97M-V.", "Energies are electronic ones, extrapolated to no smearing, with no zero-point, thermal or entropy terms and no spin–orbit coupling. They hold for this slab and coverage, and the slab's size wasn't varied for this case.", "These are differences between minima. No barrier was calculated, nor any decomposition of the ligands, and each gas is the one written molecule, though some would condense or form larger ones."], "values": [{"quantity": "energy to take up the last ligand", "definition": "[the surface with 3 Cl on its Ga atom and 3 H on its O atoms] + en → [the surface with 3 Cl and 1 en on its Ga atom and 3 H on its O atoms]", "eV": {"r²SCAN+rVV10": -2.04, "HSE06-D3(BJ)": -1.98, "rev-vdW-DF2": -1.81, "RPBE": -0.73, "ωB97M-V": -2.03}, "agreement": "The 4 methods with dispersion agree on the sign, and span 0.23 eV, or 11% of r²SCAN+rVV10's value. RPBE, without dispersion, has the same sign as r²SCAN+rVV10."}, {"quantity": "energy for the atom to leave with its ligands", "definition": "[the surface with 3 Cl and 1 en on its Ga atom and 3 H on its O atoms] → [the surface without its Ga atom and with 3 H in its place] + GaCl₃(en)", "eV": {"r²SCAN+rVV10": 4.14, "HSE06-D3(BJ)": 4.16, "rev-vdW-DF2": 3.47, "RPBE": 1.48, "ωB97M-V": 4.09}, "agreement": "The 4 methods with dispersion agree on the sign, and span 0.69 eV, or 17% of r²SCAN+rVV10's value. RPBE, without dispersion, has the same sign as r²SCAN+rVV10."}, {"quantity": "energy of the whole removal from this site", "definition": "[the starting surface] + 3 HCl + en → [the surface without its Ga atom and with 3 H in its place] + GaCl₃(en)", "eV": {"r²SCAN+rVV10": -5.63, "HSE06-D3(BJ)": -5.61, "rev-vdW-DF2": -5.21, "RPBE": -4.92, "ωB97M-V": -5.53}, "agreement": "The 4 methods with dispersion agree on the sign, and span 0.42 eV, or 7% of r²SCAN+rVV10's value. RPBE, without dispersion, has the same sign as r²SCAN+rVV10."}, {"quantity": "energy of the whole removal from the bulk crystal", "definition": "[one Ga atom's share of the bulk crystal] + 3 HCl + en → GaCl₃(en) + 1.5 H₂O", "eV": {"r²SCAN+rVV10": -1.65, "HSE06-D3(BJ)": -1.73, "rev-vdW-DF2": -1.69, "RPBE": -2.0, "ωB97M-V": -1.59}, "agreement": "The 4 methods with dispersion agree on the sign, and span 0.14 eV, or 8% of r²SCAN+rVV10's value. RPBE, without dispersion, has the same sign as r²SCAN+rVV10."}], "notes": ["In the search for the surface with 3 Cl on its Ga atom and 3 H on its O atoms, the learned potential met a form 0.38 eV below its own lowest, in which a ligand was no longer bonded to the reacting atom, and which DFT didn't calculate. That form was passed over, so the state may be metastable.", "With 3 Cl, 1 of the surface's own O has changed site. That state's energy includes this, on which the methods can differ much.", "With 3 Cl, the Ga atom has moved 3.7 Å from its site, and is already partly removed.", "In the search for the surface with 3 Cl and 1 en on its Ga atom and 3 H on its O atoms, the learned potential met a form 1.23 eV below its own lowest, in which a ligand was no longer bonded to the reacting atom, and which DFT didn't calculate. That form was passed over, so the state may be metastable.", "With 3 Cl and 1 en, 1 of the surface's own O has changed site. That state's energy includes this, on which the methods can differ much.", "With 3 Cl and 1 en, the Ga atom has moved 4.0 Å from its site, and is already partly removed.", "With 3 Cl and 1 en, a ligand is mainly bonded to a neighbouring Ga atom.", "Around the vacancy, 1 of the surface's own O has changed site. That state's energy includes this, on which the methods can differ much."], "states": {"about": "All of these are r²SCAN+rVV10's, unless a key names another method. An atom's number is its place in the cell, and a bonded neighbour is any atom within about 1.3 times the sum of the covalent radii. A slab's gap and edges are those of the whole thin slab at its k-points, surface states and underside included, so they aren't the material's own. Where a molecule has no bound empty level, its LUMO is a state of its box. The dipole is the whole cell's, and is positive where its positive end is on top. Numbers differ from state to state. Positions are those of the reacting atom, its ligands and their bonded neighbours, or of the atoms around a vacancy, with the vacuum along +z.", "each": [{"state": "the starting surface", "formula": "Ga₄₈O₇₂", "bonded_neighbours_Å": {"Ga104": "O111 1.73, O116 1.79, O98 1.83"}, "bonds_that_tie_it_to_the_surface_Å": {"Ga104": [1.73, 1.79, 1.83]}, "bader_charges_e": {"Ga104": 1.85}, "gap_eV": {"r²SCAN+rVV10": 1.92, "HSE06-D3(BJ)": 3.11}, "band_edges_from_the_vacuum_eV": {"r²SCAN+rVV10": {"highest_filled": -6.41, "lowest_empty": -4.48}, "HSE06-D3(BJ)": {"highest_filled": -7.19, "lowest_empty": -4.08}}, "dipole_e_Å": 0.0, "positions_Å": "O98 4.44 11.78 12.22; Ga104 4.29 10.41 13.43; O111 2.68 9.92 13.80; O116 5.84 9.57 13.76"}, {"state": "the surface with 3 Cl on its Ga atom and 3 H on its O atoms", "formula": "Ga₄₈H₃O₇₂Cl₃", "other_starts_relaxed_by_dft_lie_higher_by_eV": [0.0, 0.07, 1.61, 1.69, 1.82, 1.85], "bonded_neighbours_Å": {"Ga104": "O112 1.86, O116 1.97, Cl126 2.23, Cl125 2.30, Cl123 2.35", "H121": "O111 0.97", "H122": "O98 0.97", "H124": "O118 1.02"}, "bonds_that_tie_it_to_the_surface_Å": {"Ga104": [1.86, 1.97]}, "ligands'_bonds_to_metal_atoms_Å": ["Cl: Cl123–Ga103 2.58, Cl123–Ga104 2.35", "Cl: Cl125–Ga102 2.33, Cl125–Ga104 2.30", "Cl: Cl126–Ga104 2.23, Cl126–Ga108 2.65"], "rise_from_its_starting_place_Å": 1.65, "bader_charges_e": {"Ga104": 1.8, "Cl123": -0.63, "Cl125": -0.58, "Cl126": -0.59, "sum over the ligands": -1.79}, "gap_eV": {"r²SCAN+rVV10": 2.03, "HSE06-D3(BJ)": 3.22}, "dipole_e_Å": -0.04}, {"state": "the surface with 3 Cl and 1 en on its Ga atom and 3 H on its O atoms", "formula": "Ga₄₈C₂H₁₁N₂O₇₂Cl₃", "other_starts_relaxed_by_dft_lie_higher_by_eV": [0.01, 0.01, 1.52, 1.53, 1.53, 1.61], "bonded_neighbours_Å": {"Ga104": "O112 1.91, O116 1.94, N126 2.12, Cl123 2.23, Cl138 2.37", "H121": "O111 0.97", "H122": "O98 0.99", "H125": "O118 1.03"}, "bonds_that_tie_it_to_the_surface_Å": {"Ga104": [1.91, 1.94]}, "ligands'_bonds_to_metal_atoms_Å": ["Cl: Cl123–Ga104 2.23", "Cl: Cl124–Ga102 2.19, Cl124–Ga104 2.89", "en: N126–Ga104 2.12, N129–Ga108 2.04", "Cl: Cl138–Ga103 2.72, Cl138–Ga104 2.37"], "rise_from_its_starting_place_Å": 1.88, "bader_charges_e": {"Ga104": 1.83, "Cl123": -0.66, "Cl124": -0.65, "N126": -1.1, "N129": -1.17, "Cl138": -0.67, "sum over the ligands": -1.7}, "gap_eV": {"r²SCAN+rVV10": 2.03, "HSE06-D3(BJ)": 3.22}, "band_edges_from_the_vacuum_eV": {"r²SCAN+rVV10": {"highest_filled": -5.42, "lowest_empty": -3.39}, "HSE06-D3(BJ)": {"highest_filled": -6.24, "lowest_empty": -3.02}}, "dipole_e_Å": 0.75, "positions_Å": "O98 4.43 11.82 12.25; Ga102 7.21 13.15 13.73; Ga103 10.44 10.80 13.94; Ga104 7.69 9.66 15.32; Ga108 5.76 7.87 13.60; O111 11.72 11.91 14.88; O112 8.78 10.04 13.79; O116 6.30 9.62 13.96; O118 6.05 5.93 13.71; H121 11.25 12.52 15.47; H122 5.38 11.73 12.50; Cl123 7.88 7.50 15.87; Cl124 7.16 12.45 15.81; H125 7.06 5.84 13.90; N126 6.24 9.95 16.84; C127 5.24 8.95 17.27; C128 4.21 8.60 16.20; N129 4.67 7.53 15.29; H130 5.77 10.80 16.54; H131 6.81 10.22 17.64; H132 5.76 8.06 17.60; H133 4.69 9.37 18.13; H134 3.30 8.27 16.70; H135 3.96 9.48 15.60; H136 3.89 6.94 14.94; H137 5.28 6.89 15.79; Cl138 9.62 10.34 16.50"}, {"state": "en", "formula": "C₂H₈N₂", "other_starts_relaxed_by_dft_lie_higher_by_eV": [0.15], "bader_charges_e": {"N4": -1.04}}, {"state": "the surface without its Ga atom and with 3 H in its place", "formula": "Ga₄₇H₃O₇₂", "other_starts_relaxed_by_dft_lie_higher_by_eV": [0.09, 0.23], "bonded_neighbours_Å": {"H120": "O98 0.98", "H121": "O110 0.97", "H122": "O115 0.97", "O98": "H120 0.98, Ga64 1.88, Ga88 1.96", "O115": "H122 0.97, Ga107 1.87, Ga86 2.17", "Ga85": "O99 1.89, O71 1.91, O93 1.95, O75 1.95, O114 1.97", "Ga88": "O109 1.82, O70 1.94, O98 1.96, O96 1.98, O113 2.21", "Ga86": "O111 1.84, O72 1.92, O94 2.00, O100 2.02, O115 2.17", "Ga101": "O109 1.77, O112 1.84, O99 1.89, O110 1.98", "O110": "H121 0.97, Ga103 1.92, Ga101 1.98", "Ga103": "O111 1.78, O97 1.87, O114 1.88, O110 1.92"}, "gap_eV": {"r²SCAN+rVV10": 1.98, "HSE06-D3(BJ)": 3.16}, "dipole_e_Å": 0.21, "positions_Å": "Ga85 4.27 -1.89 12.07; Ga86 -1.05 -1.86 12.46; Ga88 6.83 1.89 12.49; O98 7.34 0.01 12.24; Ga101 4.10 1.10 13.76; Ga103 1.73 -1.05 13.75; O110 2.80 0.09 14.86; O115 -2.55 -2.35 13.94; H120 8.28 -0.10 12.50; H121 2.26 0.84 15.15; H122 -1.97 -2.25 14.71"}, {"state": "GaCl₃(en)", "formula": "GaC₂H₈N₂Cl₃", "bonded_neighbours_Å": {"Ga1": "N8 2.10, N5 2.29, Cl4 2.19, Cl3 2.19, Cl2 2.23"}, "bader_charges_e": {"Ga1": 1.7, "Cl2": -0.67, "Cl3": -0.65, "Cl4": -0.64, "N5": -1.11, "N8": -1.12}, "homo_lumo_gap_eV": {"r²SCAN+rVV10": 5.57, "HSE06-D3(BJ)": 6.08}, "positions_Å": "Ga1 7.65 8.54 7.79; Cl2 6.45 7.16 6.51; Cl3 7.53 10.44 6.71; Cl4 6.86 8.14 9.79; N5 9.41 9.52 8.89; C6 10.64 9.20 8.19; C7 10.60 7.72 7.85; N8 9.34 7.45 7.14; H9 9.40 9.20 9.86; H10 9.19 10.51 8.87; H11 10.67 9.79 7.27; H12 11.55 9.43 8.76; H13 11.47 7.43 7.26; H14 10.59 7.13 8.76; H15 9.05 6.48 7.17; H16 9.39 7.69 6.15"}, {"state": "HCl", "formula": "HCl", "bonded_neighbours_Å": {"H1": "Cl2 1.28"}, "bader_charges_e": {"H1": 0.29, "Cl2": -0.29}}, {"state": "H₂O", "formula": "H₂O", "bonded_neighbours_Å": {"H1": "O2 0.96"}, "bader_charges_e": {"H1": 0.57, "O2": -1.14}}]}, "run_times": ["r²SCAN+rVV10 relaxation in our DFT code, with the learned potential PET-MAD choosing the steps, 21 runs (120 to 138 atoms): 52 to 153 s each on 16 vCPUs (AMD EPYC, Intel Xeon).", "r²SCAN+rVV10 single point in our DFT code, with a search for lower electronic states, 21 runs (120 to 138 atoms): 66 to 321 s each on 16 vCPUs (AMD EPYC, AMD EPYC 9755, Intel Xeon, Intel Xeon 6975P-C, Intel Xeon Platinum 8488C).", "search for low forms with the learned potential PET-MAD and D3(BJ), 23 runs (122 to 150 atoms): 727 to 3,601 s each on 16 vCPUs (AMD EPYC, Intel Xeon).", "search for low forms with the learned potential PET-MAD and D3(BJ) (120 atoms): 2,287 s on 32 vCPUs (AMD EPYC).", "rev-vdW-DF2 single point in our DFT code, with a search for lower electronic states, 5 runs (120 to 138 atoms): 42 to 79 s each on 16 vCPUs (AMD EPYC, Intel Xeon, Intel Xeon 6975P-C).", "RPBE single point in our DFT code, with a search for lower electronic states, 5 runs (120 to 138 atoms): 30 to 178 s each on 16 vCPUs (AMD EPYC, Intel Xeon).", "HSE06-D3(BJ) single point in our DFT code, with a search for lower electronic states, 2 runs (120 to 122 atoms): 12 to 14 s each on one H200.", "ωB97M-V single point in our DFT code, with a search for lower electronic states, 2 runs (120 to 122 atoms): 27 to 41 s each on one H200.", "HSE06-D3(BJ) single point in our DFT code, with a search for lower electronic states (126 atoms): 613 s on 16 vCPUs (Intel Xeon).", "ωB97M-V single point in our DFT code, with a search for lower electronic states (126 atoms): 1,811 s on 16 vCPUs (Intel Xeon).", "HSE06-D3(BJ) single point in our DFT code, with a search for lower electronic states, 2 runs (122 to 138 atoms): 17 to 21 s each on one H100.", "ωB97M-V single point in our DFT code, with a search for lower electronic states, 2 runs (122 to 138 atoms): 34 to 35 s each on one H100.", "search for a molecule's low forms with the learned potential OrbMol-v2, 4 runs (2 to 16 atoms): 8 to 40 s each on 8 vCPUs (AMD EPYC).", "r²SCAN+rVV10 relaxation of a molecule in our DFT code, with the learned potential OrbMol-v2 choosing the steps, 5 runs (2 to 16 atoms): 13 to 38 s each on 16 vCPUs (AMD EPYC).", "r²SCAN+rVV10 single point of a molecule in our DFT code, with a search for lower electronic states, 5 runs (2 to 16 atoms): 32 to 92 s each on 8 vCPUs (AMD EPYC, AMD EPYC 9755).", "rev-vdW-DF2 single point of a molecule in our DFT code, with a search for lower electronic states, 4 runs (2 to 16 atoms): 18 to 58 s each on 8 vCPUs (AMD EPYC, AMD EPYC 9755).", "RPBE single point of a molecule in our DFT code, with a search for lower electronic states, 4 runs (2 to 16 atoms): 9 to 72 s each on 8 vCPUs (AMD EPYC, Intel Xeon).", "HSE06-D3(BJ) single point of a molecule in our DFT code, with a search for lower electronic states, 3 runs (2 to 12 atoms): 17 to 32 s each on 8 vCPUs (AMD EPYC).", "ωB97M-V single point of a molecule in our DFT code, with a search for lower electronic states, 3 runs (2 to 12 atoms): 60 to 86 s each on 8 vCPUs (AMD EPYC).", "HSE06-D3(BJ) single point of a molecule in our DFT code, with a search for lower electronic states (16 atoms): 11 s on one H100.", "ωB97M-V single point of a molecule in our DFT code, with a search for lower electronic states (16 atoms): 25 s on one H100.", "r²SCAN+rVV10 single point of the bulk crystal in our DFT code, with a search for lower electronic states (10 atoms): 12 s on 16 vCPUs (AMD EPYC).", "rev-vdW-DF2 single point of the bulk crystal in our DFT code, with a search for lower electronic states (10 atoms): 10 s on 16 vCPUs (AMD EPYC).", "RPBE single point of the bulk crystal in our DFT code, with a search for lower electronic states (10 atoms): 10 s on 16 vCPUs (AMD EPYC).", "HSE06-D3(BJ) single point of the bulk crystal in our DFT code, with a search for lower electronic states (10 atoms): 19 s on one H100.", "ωB97M-V single point of the bulk crystal in our DFT code, with a search for lower electronic states (10 atoms): 25 s on one H100."]}